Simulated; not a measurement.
{"formula": "CaMg2Cu9", "space_group": "P6_3/mmc", "property": "relaxed structure and formation energy", "method": {"name": "r²SCAN", "program": "dft", "known_error": "On alloys and other crystals with few anions or none in our tests, it missed measured formation enthalpies by 0.05 eV per atom and volumes by 1.5% on average. Its competing phases and elements may have used any of our builds. Put on one zero, their energies agreed within 0.13 meV per atom in nine of ten, but about one magnetic run in fifty ended in another state."}, "notes": ["A learned potential took the relaxation's first steps, and DFT finished it. No distortion of lower symmetry was looked for, except any that an order of spins or orbitals brings, so the crystal may be unstable against one.", "The hull is built from a list of measured and predicted phases of these elements, in the same method. Most of those were relaxed by a learned potential and then loosely by DFT, which in a few left the potential's cell as it was.", "In our tests the cohesive energies of 22 transition metals missed by 0.4 eV per atom on average, and a compound carries its elements' errors in proportion.", "The states at the Fermi level are averaged over about 0.1 eV.", "A label such as Cu1 counts that element's sites, in the structure's order.", "The formation energy is relative to fcc Ca, hcp Mg and fcc Cu.", "Our list of phases has no other structure of this formula, so none was compared."], "structure": {"cell": {"a": 4.989, "c": 15.966}, "sites": [["Ca", "2c", "1/3", "2/3", 0.25], ["Mg", "4f", "1/3", "2/3", 0.0325], ["Cu", "2a", 0, 0, 0], ["Cu", "2b", 0, 0, 0.25], ["Cu", "2d", "1/3", "2/3", 0.75], ["Cu", "12k", 0.1681, 0.3362, 0.623]], "relaxed_in": "r²SCAN", "before_relaxation": {"source": "a calculated one from the Open Quantum Materials Database", "space_group": "P6_3/mmc", "cell": {"a": 5.019, "c": 16.127}, "sites": [["Ca", "2c", "1/3", "2/3", 0.25], ["Mg", "4f", "1/3", "2/3", 0.0328], ["Cu", "2a", 0, 0, 0], ["Cu", "2b", 0, 0, 0.25], ["Cu", "2d", "1/3", "2/3", 0.75], ["Cu", "12k", 0.1682, 0.3364, 0.6229]]}}, "values": {"formation_energy_eV_per_atom": -0.123, "energy_above_hull_meV_per_atom": 0, "cohesive_energy_eV_per_atom": 3.5, "band_gap_eV": 0.0, "states_at_fermi_level_per_eV_per_atom": 0.32, "unenhanced_sommerfeld_coefficient_mJ_per_K2_per_mol_of_atoms": 0.75, "density_g_per_cm3": 6.38, "volume_Å3_per_atom": 14.34, "magnetic_order": "none", "dimensions_of_bonding": 3, "is_polar": false, "nearest_neighbours_Å": {"Cu–Cu": 2.44, "Mg–Cu": 2.86, "Ca–Cu": 2.88}, "neighbours": {"Ca": "18 Cu (6 at 2.88 and 12 at 3.21 Å) and 2 Mg at 3.47 Å", "Mg": "12 Cu (3 at 2.86, 6 at 2.88 and 3 at 2.93 Å), 3 Mg at 3.06 Å and 1 Ca at 3.47 Å", "Cu1": "6 Cu at 2.44 Å and 6 Mg at 2.93 Å [icosahedron]", "Cu2": "9 Cu (6 at 2.49 and 3 at 2.88 Å) and 3 Ca at 2.88 Å", "Cu3": "9 Cu (6 at 2.48 and 3 at 2.88 Å) and 3 Ca at 2.88 Å", "Cu4": "7 Cu at 2.44 to 2.52 Å, 3 Mg (1 at 2.86 and 2 at 2.88 Å) and 2 Ca at 3.21 Å [icosahedron]"}, "lowest_mixture_of_other_formulas": [{"formula": "CaCu5", "space_group": "P6/mmm", "share_of_atoms": 0.5, "formation_energy_eV_per_atom": -0.115, "structure_is_from": "the Materials Project"}, {"formula": "MgCu2", "space_group": "Fd-3m", "share_of_atoms": 0.5, "formation_energy_eV_per_atom": -0.126, "structure_is_from": "the Materials Project"}], "energy_above_that_mixture_meV_per_atom": -3}, "notes_on_the_results": {"notes": ["The relaxed crystal is itself among the listed phases, one from OQMD.", "No lower state came from starting with parallel spins."]}, "run_times": {"relaxation_and_ground_state": ["The learned potential PET-MAD, first guess at the structure, which DFT may not use (24 atoms): 14 s on 4 vCPUs (AMD EPYC).", "r²SCAN single point, 2 runs (24 atoms, spin-polarised): 9 s (50 k-points) and 9 s (147 k-points, light settings) on 16 vCPUs (AMD EPYC).", "r²SCAN single point, 3 runs (24 atoms): from 14 s (147 k-points, light settings) to 49 s (400 k-points) on 4 vCPUs (Intel Xeon 6975P-C), summing to 92 s.", "r²SCAN relaxation (24 atoms, 192 k-points, 4 steps): 13 s on 16 vCPUs (AMD EPYC).", "r²SCAN single point with band energies (24 atoms, 192 k-points, bands at 87 k-points): 17 s on 16 vCPUs (AMD EPYC).", "Together these used 20 vCPU-minutes."]}}